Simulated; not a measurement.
{"formula": "TiNi6Cu", "space_group": "P4/mmm", "property": "magnetocrystalline anisotropy and orbital moments", "method": {"name": "r²SCAN with spin–orbit coupling, in the projected form, by second variation, summed by tetrahedra, without the spins' canting", "program": "dft", "known_error": "On 20 ferromagnetic metals in our tests, given their measured structures and orders, it had the measured easy direction for 16 and the anisotropy constant within a factor of two for 10, but another order can reverse its sign. r²SCAN has no unique form for spins that can tilt. On 60 random magnets with small cells, in the DFT code but with smearing, older PAW data and coarser k-meshes, the spin–orbit part in its multicollinear form, which we trust less, differed from the projected form's by a median of 21%, and had the other sign for 6."}, "notes": ["The anisotropy field is 2K/M, the magnetic hardness is √(K/μ₀M²), and the bound on the energy product is for a coercivity as large as that field.", "The anisotropy is for 0 K, and includes the dipolar energy. We haven't tested the orbital moments against measurements.", "An element's sites are numbered as they come in the structure."], "caution": "The crystal's structure or ground state is in some doubt; see the notes after the results.", "values": {"anisotropy_constant_MJ_per_m3": 0.099, "anisotropy_energy_meV_per_magnetic_atom": 0.0091, "easy_axis": "c", "direction_is_clear_of_the_k_point_error": true, "anisotropy_field_T": 0.98, "magnetic_hardness_parameter": 1.38, "bound_on_the_energy_product_kJ_per_m3": 13, "spin_magnetisation_T": 0.26, "orbital_moments_μB": {"spins along c": {"Ti": -0.005, "Ni1": 0.028, "Ni2": 0.025, "Cu": 0.005}, "spins along a": {"Ti": -0.004, "Ni1": 0.03, "Ni2": 0.022, "Cu": 0.003}}}, "structure": {"cell": {"a": 5.024, "c": 3.505}, "sites": [["Ti", "1a", 0, 0, 0], ["Ni", "2f", 0, 0.5, 0], ["Ni", "4k", 0.2529, 0.2529, 0.5], ["Cu", "1c", 0.5, 0.5, 0]], "relaxed_in": "r²SCAN", "starting_structure": "a calculated one from the Alexandria database"}, "ground_state": {"method": "r²SCAN", "program": "dft", "energy_above_hull_meV_per_atom": 42, "magnetic_order": "ferromagnetic"}, "notes_on_the_results": {"notes": ["Spin–orbit coupling is added to the collinear state by second variation. In r²SCAN the spin moments within atomic spheres are Ti −0.18, Ni1 0.41, Ni2 0.39, Cu 0.04 μB.", "The easy axis is c. Spins at right angles to it, along a, cost 0.0091 meV per magnetic atom more, so K = 0.099 MJ/m³, to within about 0.048 from the k-points and how they are summed.", "In meV per magnetic atom, the energy along a less that along c is made of +0.0122 from spin–orbit coupling in second variation with smearing, −0.0032 from removing the smearing and +0.0001 from the dipolar fields between the atoms (without a sample's shape). Half the change in each element's spin–orbit energy is Ti +0.0001, Ni +0.0117, Cu +0.0008. That splits what two elements cause together equally between them, and would add up to the first part if second order were exact.", "Orbital moments are means over a site's atoms, projected on orthogonalised (Löwdin) atomic orbitals, in second variation, and positive where parallel to the atom's spin.", "The dipolar part is summed over the spin density of the run without spin–orbit coupling. It leaves out each atom's field on itself, taking an atom to be all the points that lie nearest to it.", "In its projected form, r²SCAN sees the spin density only along the direction that is being tested, so a tilt of the spins away from that direction has no exchange field. Symmetry lets the spins cant when they lie along some of these directions. The projected form leaves out the energy of that canting, which can exceed the whole anisotropy, and reverse its sign.", "The finest k-mesh has 3,456 points. The directions' energies are summed on it by tetrahedra, which have no smearing but converge more slowly with the k-mesh. The density, the spin and orbital moments and the elements' shares have a Gaussian smearing of 0.1 eV. The PAW data and the cutoff, of 528 eV, are the defaults of the DFT code.", "The remaining notes are on the crystal's structure and ground state.", "DFT often gives a metal weak moments that the real one lacks, so this one's may not be real."]}, "run_times": {"this_property": ["r²SCAN single point (8 atoms, 432 k-points, spin-polarised): 27 s on 4 vCPUs (Intel Xeon).", "NumPy and SciPy, dipolar sum over the spin density: 4 s on 4 vCPUs (Intel Xeon).", "r²SCAN single point with force-theorem magnetic anisotropy, continued from the converged state (8 atoms, 432 k-points, 3,456-point k-mesh for the non-self-consistent bands, spin-polarised): 3.2 min on 4 vCPUs (Intel Xeon).", "Together these used 15 vCPU-minutes."]}}